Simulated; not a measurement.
{"title": "Infrared bands before and after a step. Ligand exchange on a hydrogen-ended face, on Si(100)-(2×1), with one H on each dimer atom: SiCl₄ binds at Si–H and loses Cl as HCl", "sort": "ligand exchange on a hydrogen-ended face", "process": "Steps of this sort occur in a precursor's half-cycle of atomic layer deposition. These molecules and this surface are one of many combinations that were calculated for comparison, and need not be a working process.", "equation": "Si–H* + SiCl₄ → Si–SiCl₃* + HCl", "notation": "A star marks what is bound to the surface.", "surface": "Si(100)-(2×1), with one H on each dimer atom", "molecules": ["SiCl₄, silicon tetrachloride", "HCl, hydrogen chloride"], "series": [{"series": "on several surfaces: SiCl₄ binds at X–H and loses Cl as HCl", "what_changes": "the surface", "here": "Si(100)-(2×1), with one H on each dimer atom"}, {"series": "on Si(100)-(2×1), with one H on each dimer atom: MCl₄ binds at Si–H and loses Cl as HCl", "what_changes": "the central atom M", "here": "Si"}, {"series": "on Si(100)-(2×1), with one H on each dimer atom: SiL₄ binds at Si–H and loses L as HL", "what_changes": "the ligand L", "here": "Cl"}, {"series": "on Si(100)-(2×1), with one H on each dimer atom: a precursor of Si binds at Si–H and loses Cl as HCl", "what_changes": "the rest of the precursor", "here": "SiCl₄"}], "method": {"structures": "The slab was cut from the bulk crystal, with 7 atomic layers and an H-capped back. The lowest 2 layers and their H are held. The cell has r²SCAN+rVV10's own lattice constants. This is the flat monohydride, whereas a wafer that was last cleaned in HF is rougher and richer in H. A learned potential (or in a few steps a rule) proposed the step's product, and r²SCAN+rVV10 in our DFT code relaxed it and the surface before the step. Lower forms may exist. The periodic cell is 10.87 by 10.87 Å at 90°, with about 10 Å of vacuum along z. For this record each method relaxed all but the 32 held atoms again, in that same cell, by our quasi-Newton optimiser on VASP's forces, to 0.015 eV/Å unless a doubt says otherwise.", "dft": "Plane-wave PAW DFT in VASP 6.6.1, with a cutoff of 520 eV, a 2×2 mesh of k-points shifted from Γ by 0.5 and 0.5 of a step, Gaussian smearing of 0.01 eV, a dipole correction, and no spin unless a note says so. A value is r²SCAN+rVV10's unless it names another method.", "vibrations": "Each method's force constants are from central differences of its forces, at ±0.03 Å, or ±0.015 Å for an H on C, N, O, F or another H. Only the atoms whose positions are listed move: the added and the reacting groups, some other groups whose bond to H the step stretches, shortens or turns, and some of the atoms that hold them. The others are held in place, and atoms that a translation of the slab relates share their constants.", "bands": "A band gathers nearby modes with one assignment, and gives their summed intensity and their mean wavenumber, weighted by the intensities of r²SCAN+rVV10's modes. Another method's modes, and those with every moving H replaced by D, are matched by overlap, and left out where that is poor. Modes under 300 cm⁻¹ aren't given, nor the slab's own, nor most that are dark because like groups move out of phase. A band's coupling is the kinetic energy that the held neighbours would have as free masses, as a share of its own. It's stated from 4%, where the band is less sure, and the band is left out from 8%, or from 30% for a ligand's own motion. Some that are given still lie among the slab's own phonons, and would mix with them.", "assignments": "Our code makes the assignments, by each bond's share of the potential energy and the bends' kinetic energies. Shares are rough for bends, and for bonds in a ring or a bridge, so a name with a share under half is unsure too. “On” lists a group's bonded neighbours, and a dash says nothing of a bond's order. Symmetric and antisymmetric compare a bridge's bonds to like atoms, and otherwise the like bonds of the atom that is named first. A force constant is the Cartesian one between the bond's two atoms, along the bond, and not a valence one.", "intensities": "An intensity is the usual double-harmonic one, per mole of cells, for only the named directions of the field. The normal one is from the slope of the whole cell's dipole, so it includes the slab's screening, and is that for a field in the vacuum. That slope is found from the forces in fields of ±0.1 V/Å. The in-plane one sums both directions, from PBEsol's Born charges by perturbation theory, with no dipole correction. These are rough on so few k-points, and what their sum misses zero by is taken off the slab's own heavy atoms. ", "anharmonicity": "“With anharmonicity” is an estimate for stretches of H, which takes each bond as a Morse oscillator whose exponent is from DFT's forces at ±0.06 Å, with one exponent for all of a carbon's H. It's rough for hydrogen-bonded groups."}, "known_errors": ["Against 31 measured bands of groups on semiconductors, r²SCAN+rVV10's wavenumbers (with anharmonicity for stretches of H, and otherwise harmonic) are a median 0.6% off, or 12 cm⁻¹, with 12 too high. 30 are within 6%, and the worst is 7% off. Of 23 differences of 20 cm⁻¹ or more between like bands, 23 have the right sign, and their median error is 30%. That passed our marks, which were a median of 2.5%, nine in ten within 6%, four signs in five, and differences to 50%.", "Intensities weren't checked on surfaces. In 21 measured bands of 8 small gases, r²SCAN+rVV10's are a median 18% off, and lie between 0.7 and 1.6 times the measured ones, which are themselves unsure by 10 to 20%.", "On 10 structures, letting one more shell of atoms move moved the bands above 1200 cm⁻¹ by a median of under 0.1% (at most 0.9%), and moved or split the lower ones by a median 0.7% (at most 7.4%). The former's intensities of over 10 km/mol changed by a median of under 1% (at most 87%).", "On 10 structures, a cutoff of 800 eV with finer grids (or on a metal a finer k-mesh and semicore shells) moved the bands above 1200 cm⁻¹ by a median 0.4% (at most 0.9%), and moved or split the lower ones by a median 0.2% (at most 2.1%). The former's intensities of over 10 km/mol changed by a median 3% (at most 25%).", "Wavenumbers are unscaled, and are for this one structure at rest, with its periodic images moving in phase. Overtones, Fermi resonances, line widths, temperature, other conformers and sites, and coupling to groups that are held are all left out."], "before_the_step": {"moving_atoms": "Si₄H₄", "modes_given": "12 of 24", "bands": [{"assignment": "Si–H stretch of SiH on three Si", "at": "Si50 Si52 Si55 Si56", "modes": 4, "harmonic_per_cm": {"r²SCAN+rVV10": 2158, "rev-vdW-DF2": 2082, "PBEsol": 2097}, "range_per_cm": [2155, 2160], "with_anharmonicity_per_cm": 2077, "harmonic_with_D_per_cm": 1552, "bond_Å": {"r²SCAN+rVV10": 1.493, "rev-vdW-DF2": 1.505, "PBEsol": 1.506}, "force_constant_eV_per_Å2": 16.1}, {"assignment": "bend of SiH on three Si", "at": "Si50 Si52 Si55 Si56", "modes": 8, "harmonic_per_cm": {"r²SCAN+rVV10": 616, "rev-vdW-DF2": 590, "PBEsol": 581}, "range_per_cm": [609, 626], "harmonic_with_D_per_cm": 456, "normal_intensity_km_per_mol": {"r²SCAN+rVV10": 0.9, "rev-vdW-DF2": 0.9, "PBEsol": 0.6}}], "agreement": "rev-vdW-DF2's wavenumbers lie a mean 3.9% below r²SCAN+rVV10's. PBEsol's wavenumbers lie a mean 4.3% below r²SCAN+rVV10's.", "positions_Å": "Si50 5.94 7.65 13.69; Si52 15.80 14.10 13.69; Si55 8.66 10.36 13.69; Si56 11.38 13.08 13.69; H74 5.56 8.02 15.09; H76 16.18 13.72 15.09; H79 8.28 10.74 15.09; H80 11.00 13.46 15.09"}, "after_the_step": {"moving_atoms": "Si₅H₃Cl₃", "modes_given": "13 of 33", "bands": [{"assignment": "Si–H stretch of SiH on three Si", "at": "Si50 Si52 Si56", "modes": 3, "harmonic_per_cm": {"r²SCAN+rVV10": 2184, "rev-vdW-DF2": 2110, "PBEsol": 2115}, "range_per_cm": [2178, 2193], "with_anharmonicity_per_cm": 2105, "harmonic_with_D_per_cm": 1571, "bond_Å": {"r²SCAN+rVV10": 1.488, "rev-vdW-DF2": 1.501, "PBEsol": 1.503}, "force_constant_eV_per_Å2": 16.4}, {"assignment": "bend of SiH on three Si", "at": "Si50 Si52 Si56", "modes": 6, "harmonic_per_cm": {"r²SCAN+rVV10": 620, "rev-vdW-DF2": 593, "PBEsol": 582}, "range_per_cm": [604, 640], "harmonic_with_D_per_cm": 457, "normal_intensity_km_per_mol": {"r²SCAN+rVV10": 0.8, "rev-vdW-DF2": 0.8, "PBEsol": 0.8}}, {"assignment": "antisymmetric Si–Cl stretch of Cl on Si", "at": "Cl82 Cl84 Cl85", "modes": 2, "harmonic_per_cm": {"r²SCAN+rVV10": 567, "rev-vdW-DF2": 544, "PBEsol": 556}, "range_per_cm": [562, 570], "by_field_per_cm": {"normal": 562, "in_plane": 567}, "harmonic_with_D_per_cm": 567, "bond_Å": {"r²SCAN+rVV10": 2.047, "rev-vdW-DF2": 2.066, "PBEsol": 2.054}, "force_constant_eV_per_Å2": 14.6}, {"assignment": "Si–Cl stretch of Cl on Si", "at": "Cl82", "share_percent": 55, "mixed_with": "Si–Si stretch of Si on three Cl and Si (32%)", "modes": 1, "harmonic_per_cm": {"r²SCAN+rVV10": 553, "rev-vdW-DF2": 532, "PBEsol": 539}, "harmonic_with_D_per_cm": 553, "bond_Å": {"r²SCAN+rVV10": 2.052, "rev-vdW-DF2": 2.07, "PBEsol": 2.058}, "force_constant_eV_per_Å2": 14.2}, {"assignment": "symmetric Si–Cl stretch of Cl on Si", "at": "Cl82 Cl84 Cl85", "share_percent": 53, "mixed_with": "Si–Si stretch of Si on three Cl and Si (24%); motion of the slab's own bonds (23%)", "coupling_percent": 10, "modes": 1, "harmonic_per_cm": {"r²SCAN+rVV10": 393, "rev-vdW-DF2": 375, "PBEsol": 380}, "harmonic_with_D_per_cm": 393, "bond_Å": {"r²SCAN+rVV10": 2.049, "rev-vdW-DF2": 2.067, "PBEsol": 2.055}, "force_constant_eV_per_Å2": 14.5}], "agreement": "rev-vdW-DF2's wavenumbers lie a mean 4.0% below r²SCAN+rVV10's, and it agrees on the order of 4 of 4 pairs of bands 20 to 200 cm⁻¹ apart. PBEsol's wavenumbers lie a mean 3.4% below r²SCAN+rVV10's, and it agrees on the order of 4 of 4 pairs of bands 20 to 200 cm⁻¹ apart.", "positions_Å": "Si50 5.92 7.63 13.70; Si52 4.90 14.12 13.69; Si55 8.70 10.33 13.66; Si56 11.39 13.10 13.70; H74 5.50 7.99 15.08; H76 5.23 13.77 15.10; H80 11.01 13.53 15.07; Si81 8.49 10.72 15.94; Cl82 10.34 11.04 16.75; Cl84 7.69 9.09 16.89; Cl85 7.34 12.35 16.40"}, "difference_spectrum": {"about": "r²SCAN+rVV10's harmonic spectrum of the moving groups alone, after the step less before, for a field along the normal, with Gaussian lines 20 cm⁻¹ wide at half height. These are its largest peaks above 950 cm⁻¹ that come from the bands given, each as the km/mol of one line of the same height. A band that only shifts makes a loss beside a gain, though one of the two can be too low or too weak to be listed. Gases aren't included. Nor are any groups that were held, whose intensities can change by as much or more, as an adsorbate screens or turns them.", "peaks": [{"per_cm": 2186, "mostly": "Si–H stretch of SiH on three Si"}, {"per_cm": 2160, "mostly": "Si–H stretch of SiH on three Si"}], "held_groups": "By PBEsol's forces in fields of ±0.1 V/Å, and with each bond as a local mode, the held bonds' stretches' summed normal intensity goes from 55 to 30 km/mol for 4 Si–H."}, "run_times": ["r²SCAN+rVV10 relaxation in VASP, after a rough warm-up in PBEsol, 2 runs (80 to 83 atoms): 353 to 550 s each on 32 vCPUs (AMD EPYC).", "r²SCAN+rVV10 force constants and dipole derivatives by finite differences in VASP, after a rough warm-up in PBEsol, 5 runs (80 to 83 atoms): 1,436 to 3,239 s each on 32 vCPUs (AMD EPYC, Intel Xeon).", "r²SCAN+rVV10 forces in two fields along the normal in VASP, after a rough warm-up in PBEsol, 2 runs (80 to 83 atoms): 317 to 1,109 s each on 32 vCPUs (AMD EPYC).", "rev-vdW-DF2 relaxation in VASP, after a rough warm-up in PBEsol, 2 runs (80 to 83 atoms): 416 to 439 s each on 16 vCPUs (AMD EPYC, Intel Xeon).", "rev-vdW-DF2 force constants and dipole derivatives by finite differences in VASP, after a rough warm-up in PBEsol, 4 runs (80 to 83 atoms): 1,046 to 7,575 s each on 16 vCPUs (AMD EPYC).", "rev-vdW-DF2 forces in two fields along the normal in VASP, after a rough warm-up in PBEsol, 2 runs (80 to 83 atoms): 461 to 817 s each on 16 vCPUs (AMD EPYC, Intel Xeon).", "PBEsol relaxation in VASP, after a rough warm-up in PBEsol, 2 runs (80 to 83 atoms): 235 to 270 s each on 16 vCPUs (AMD EPYC, Intel Xeon).", "PBEsol force constants and dipole derivatives by finite differences in VASP, after a rough warm-up in PBEsol, 4 runs (80 to 83 atoms): 602 to 3,013 s each on 16 vCPUs (AMD EPYC, Intel Xeon).", "PBEsol Born charges by perturbation theory in VASP, after a rough warm-up in PBEsol, 2 runs (80 to 83 atoms): 1,192 to 1,380 s each on 16 vCPUs (AMD EPYC, Intel Xeon).", "PBEsol forces in two fields along the normal in VASP, after a rough warm-up in PBEsol, 2 runs (80 to 83 atoms): 228 to 278 s each on 16 vCPUs (AMD EPYC, Intel Xeon)."]}